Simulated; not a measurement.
{"material": "amorphous Al₅₄Sc₂₈La₁₈ oxide", "family": "amorphous high-κ oxides", "design": {"base": "Al", "second": "Sc", "second_percent": 28, "third": "La", "third_percent": 18, "fourth": null, "fourth_percent": 0, "nitrogen": 0}, "nominal_atomic_percent": {"Al": 21.6, "La": 7.2, "O": 60.0, "Sc": 11.2}, "method": "One cell of this glass, which learned potentials quenched from the melt and DFT then relaxed. One cell's values scatter about the glass's. Springs kept the hot anions from pairing. So fast a quench leaves more disorder than a real glass has, and the composition may really crystallise or unmix. VASP then calculated the cells in r²SCAN+rVV10 at one k-point, without spin. A cell counts as relaxed if no force is over 0.15 eV/Å. A learned potential proposes how the ions follow a strain or a field, and directions in which it slides are pinned. That can leave one cell's modulus a fifth too high. The moduli are Voigt's averages, an upper bound. Neighbours are counted within 1.32 times the cation's usual distance to its three nearest anions, and their means are over the cations. The mean bond length averages each kind of bond's median. The formation energy is from the elements' crystals and molecules, whose runs had their own cutoff and k-meshes, with no correction. The electrons' responses are plain r²SCAN's. The spectrum is of independent electrons on a finer mesh, with the empty bands raised by HSE06's shift. Tauc's line is fitted where α is 30,000 to 200,000 per cm, and no gap is given where it ends well below the cells' lowest transitions. The index is at 633 nm, from ε∞ in a finite field, with that spectrum's dispersion.", "check_against_measurements": {"summary": "Against measurements on dense films and bulk glasses of oxides and oxynitrides, this method's mean error, and its root-mean-square error in a change, were: density 1% low and 5% (45 cases); Young's modulus 18% low and 21% (29 cases); index 1% high and 3% (34 cases); dielectric constant κ 3% low and 37% (76 cases); Tauc gap 13% low and 23% (31 cases, and 1 with no value). Over amorphous materials of all sorts, they were 1% high and 2% for 50 bond lengths, and 1% high and 13% for 53 coordination numbers. No formation energy or thermal conductivity was compared.", "properties": {"density": {"bar": "met", "least_change_taken_as_resolved": "12%"}, "Young's modulus": {"bar": "missed, with an error in a change of 21% (23% among films), against a bar of 11% and 64% for predicting no change", "least_change_taken_as_resolved": "26%"}, "refractive index": {"bar": "missed, with an error in a change of 4.1% among films, against a bar of 3.5% and 19% for predicting no change", "least_change_taken_as_resolved": "7%"}, "dielectric constant κ": {"bar": "missed, with an error in a change of 37% (45% among films), against a bar of 15% and 90% for predicting no change", "least_change_taken_as_resolved": "57%"}, "Tauc gap": {"bar": "missed, with an error in a change of 23%, against a bar of 9% and 39% for predicting no change", "least_change_taken_as_resolved": "26%"}, "mean bond length": {"bar": "missed, with an error in a change of 2.7% among films, against a bar of 2% and 22% for predicting no change", "least_change_taken_as_resolved": "4%"}, "mean coordination number": {"bar": "missed, with an error in a change of 13% (15% among films), against a bar of 10% and 69% for predicting no change", "least_change_taken_as_resolved": "17%"}}}, "atoms_in_the_cell": {"Al": 22, "La": 7, "O": 60, "Sc": 11}, "density_g_per_cm3": 4.118, "youngs_modulus_gpa": 138.732, "mean_coordination": 5.4, "mean_bond_length_angstrom": 2.068, "formation_energy_ev_per_atom": -3.501, "bulk_modulus_gpa": 104.24, "shear_modulus_gpa": 54.269, "failures": [], "structure_from_the_learned_potential": {"cubic_cell_side_angstrom": 10.676, "positions_angstrom": {"Al": [[4.099, 9.711, 1.051], [1.45, 4.245, 4.041], [10.492, 9.281, 1.122], [7.44, 7.929, 9.284], [6.628, 5.201, 0.326], [0.001, 3.356, 9.122], [0.38, 1.552, 4.567], [1.344, 0.743, 7.147], [3.425, 8.608, 6.058], [7.492, 9.964, 0.897], [7.793, 2.649, 10.61], [8.916, 5.683, 9.447], [3.808, 6.522, 0.959], [1.875, 3.87, 1.042], [7.252, 1.249, 6.066], [1.001, 7.181, 4.799], [9.42, 6.924, 6.678], [1.147, 5.683, 7.686], [0.973, 6.43, 10.565], [9.23, 3.768, 5.664], [2.022, 9.846, 3.553], [6.904, 4.968, 5.321]], "La": [[6.843, 2.679, 2.895], [4.396, 6.141, 8.299], [9.196, 0.268, 8.594], [5.103, 0.027, 8.104], [9.187, 9.577, 4.055], [9.391, 5.465, 2.396], [6.565, 8.068, 6.086]], "O": [[0.501, 6.803, 6.494], [7.614, 6.644, 10.429], [7.702, 4.338, 9.556], [8.345, 2.571, 6.654], [0.749, 4.199, 2.447], [7.821, 1.024, 1.08], [4.584, 0.84, 1.057], [3.324, 8.947, 7.777], [2.969, 3.442, 4.061], [10.239, 7.163, 3.852], [5.972, 8.067, 8.369], [10.15, 5.56, 0.049], [8.852, 8.396, 6.006], [1.539, 3.662, 9.942], [2.036, 5.849, 4.397], [3.553, 3.334, 1.288], [5.011, 5.763, 10.617], [1.999, 8.701, 4.956], [4.101, 6.994, 5.939], [1.03, 10.276, 8.478], [6.312, 3.436, 0.728], [7.209, 0.731, 4.411], [1.348, 1.997, 1.269], [3.73, 8.102, 0.167], [4.79, 1.479, 3.705], [2.519, 10.167, 0.211], [9.806, 1.265, 3.407], [8.718, 5.434, 6.074], [0.081, 0.52, 5.957], [2.504, 4.729, 7.217], [5.711, 1.941, 6.658], [3.438, 1.423, 9.309], [4.646, 3.74, 8.752], [0.784, 2.118, 8.143], [8.778, 3.341, 1.447], [6.64, 1.822, 9.356], [4.75, 9.702, 5.571], [6.276, 5.195, 7.013], [7.344, 10.541, 7.139], [9.442, 2.343, 9.826], [8.811, 7.122, 8.342], [8.801, 9.044, 1.695], [0.209, 3.344, 5.06], [8.124, 3.985, 4.286], [3.593, 9.773, 2.792], [7.102, 5.627, 2.008], [10.393, 0.101, 0.187], [6.308, 6.385, 4.473], [0.578, 8.104, 0.102], [2.229, 5.723, 0.882], [5.921, 9.289, 1.51], [6.905, 8.821, 3.877], [10.304, 4.838, 8.238], [4.379, 6.659, 2.624], [2.884, 1.509, 6.677], [5.447, 4.001, 4.742], [7.75, 9.545, 9.865], [0.604, 9.476, 2.663], [1.787, 6.676, 8.994], [1.908, 0.898, 3.946]], "Sc": [[6.505, 3.409, 7.994], [1.565, 0.986, 10.184], [3.202, 1.7, 2.429], [4.182, 2.427, 5.29], [6.295, 7.327, 2.641], [5.483, 10.246, 3.717], [2.81, 3.007, 8.196], [4.757, 2.467, 10.558], [9.942, 1.711, 1.494], [2.142, 8.785, 9.452], [4.171, 5.638, 4.379]]}}, "structure_relaxed_by_dft": {"cubic_cell_side_angstrom": 10.679, "positions_angstrom": {"Al": [[4.098, 9.702, 1.055], [1.456, 4.255, 4.047], [10.498, 9.287, 1.129], [7.451, 7.931, 9.286], [6.634, 5.199, 0.326], [10.674, 3.351, 9.119], [0.382, 1.56, 4.57], [1.339, 0.734, 7.149], [3.433, 8.623, 6.068], [7.494, 9.967, 0.892], [7.79, 2.643, 10.616], [8.916, 5.683, 9.442], [3.805, 6.512, 0.96], [1.874, 3.866, 1.039], [7.254, 1.26, 6.071], [1.005, 7.19, 4.8], [9.425, 6.927, 6.674], [1.148, 5.686, 7.676], [0.971, 6.434, 10.566], [9.236, 3.773, 5.683], [2.027, 9.853, 3.562], [6.906, 4.969, 5.322]], "La": [[6.847, 2.67, 2.899], [4.401, 6.144, 8.297], [9.205, 0.277, 8.589], [5.125, 0.021, 8.124], [9.182, 9.599, 4.061], [9.401, 5.463, 2.401], [6.568, 8.065, 6.085]], "O": [[0.5, 6.807, 6.49], [7.616, 6.639, 10.424], [7.701, 4.334, 9.562], [8.345, 2.574, 6.669], [0.76, 4.2, 2.45], [7.814, 1.028, 1.077], [4.587, 0.832, 1.056], [3.324, 8.963, 7.786], [2.971, 3.447, 4.06], [10.238, 7.157, 3.857], [5.979, 8.07, 8.37], [10.155, 5.559, 0.038], [8.856, 8.403, 6.005], [1.535, 3.632, 9.944], [2.044, 5.86, 4.401], [3.552, 3.328, 1.283], [5.015, 5.761, 10.625], [2.009, 8.707, 4.964], [4.112, 7.009, 5.95], [1.025, 10.28, 8.489], [6.314, 3.436, 0.73], [7.209, 0.737, 4.415], [1.347, 1.998, 1.277], [3.715, 8.096, 0.179], [4.79, 1.486, 3.704], [2.533, 10.177, 0.204], [9.807, 1.277, 3.41], [8.713, 5.44, 6.075], [0.076, 0.518, 5.955], [2.506, 4.728, 7.211], [5.708, 1.939, 6.659], [3.442, 1.431, 9.311], [4.645, 3.739, 8.754], [0.776, 2.109, 8.141], [8.778, 3.341, 1.441], [6.633, 1.821, 9.363], [4.756, 9.719, 5.583], [6.275, 5.197, 7.017], [7.359, 10.549, 7.134], [9.436, 2.343, 9.824], [8.822, 7.131, 8.343], [8.806, 9.059, 1.695], [0.211, 3.354, 5.064], [8.123, 3.973, 4.305], [3.597, 9.775, 2.798], [7.116, 5.626, 2.007], [10.402, 0.104, 0.191], [6.309, 6.383, 4.465], [0.581, 8.107, 0.11], [2.227, 5.714, 0.869], [5.921, 9.279, 1.482], [6.901, 8.83, 3.871], [10.311, 4.834, 8.232], [4.381, 6.646, 2.622], [2.874, 1.511, 6.679], [5.441, 4.003, 4.759], [7.754, 9.554, 9.859], [0.61, 9.485, 2.67], [1.781, 6.675, 8.992], [1.911, 0.905, 3.948]], "Sc": [[6.503, 3.408, 7.997], [1.564, 0.99, 10.184], [3.201, 1.697, 2.42], [4.175, 2.424, 5.29], [6.294, 7.318, 2.638], [5.484, 10.259, 3.732], [2.803, 3.007, 8.198], [4.757, 2.466, 10.556], [9.95, 1.716, 1.495], [2.144, 8.787, 9.462], [4.166, 5.637, 4.388]]}}, "run_times": ["melt and quench on the learned potential PET-MAD-S 1.6 (with VASP's single points, to correct its pressure), 6 runs (100 atoms): 4,885 to 7,378 s each on 4 vCPUs (AMD EPYC).", "r²SCAN+rVV10 relaxation in VASP, 6 runs (100 atoms): 449 to 1,501 s each on 16 vCPUs (AMD EPYC).", "r²SCAN response to a field in VASP, 4 runs (100 atoms): 1,866 to 3,289 s each on 16 vCPUs (AMD EPYC, Intel Xeon).", "r²SCAN+rVV10 force constants in VASP, 4 runs (100 atoms): 665 to 1,158 s each on 16 vCPUs (AMD EPYC, Intel Xeon).", "r²SCAN+rVV10 elastic constants in VASP, 6 runs (100 atoms): 1,132 to 1,571 s each on 16 vCPUs (AMD EPYC, Intel Xeon).", "HSE06 levels in VASP, 4 runs (100 atoms): 176 to 340 s each on 16 vCPUs (AMD EPYC, Intel Xeon).", "r²SCAN optical spectrum in VASP, 4 runs (100 atoms): 724 to 946 s each on 16 vCPUs (AMD EPYC, Intel Xeon)."]}